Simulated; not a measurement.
{"formula": "K2CdNiF6", "space_group": "Fm-3m", "property": "relaxed structure and formation energy", "method": {"name": "r²SCAN+U (U = 2.4 eV on Ni)", "program": "dft", "known_error": "On oxides and halides with a U in our tests, it missed measured formation enthalpies by 0.03 eV per atom and volumes by 1% on average. Its competing phases and elements may have used any of our builds. Put on one zero, their energies agreed within 0.13 meV per atom in nine of ten, but about one magnetic run in fifty ended in another state."}, "notes": ["A learned potential took the relaxation's first steps, and DFT finished it. No distortion of lower symmetry was looked for, except any that an order of spins or orbitals brings, so the crystal may be unstable against one.", "The hull is built from a list of measured and predicted phases of these elements, in the same method. Most of those were relaxed by a learned potential and then loosely by DFT, which in a few left the potential's cell as it was.", "The energies of the metals with a U, and of O₂, F₂ and Cl₂, each have a shift that is fitted to measured formation enthalpies.", "In our tests on fluorides of Cr and Co, the method favoured the metal's higher valence by about 0.2 eV per metal atom, which bears on the energy above the hull.", "The formation energy is relative to bcc K, hcp Cd, Ni's fitted energy and F₂'s fitted energy.", "Our list of phases has no other structure of this formula, so none was compared.", "Its gap is called direct or indirect in the zone of the magnetic cell, which is twice as large as the crystal's primitive cell and folds its bands.", "In our tests on five chlorides and bromides, the gap in r²SCAN with a U was up to 1.5 eV too narrow. We have tested no fluoride, whose gap may be several eV too narrow.", "r²SCAN+U can choose the wrong magnetic order, or give one to a crystal that really has none."], "caution": "Some of these results are doubtful; see the notes after them.", "values": {"formation_energy_eV_per_atom": -2.685, "energy_above_hull_meV_per_atom": 13, "band_gap_eV": 4.15, "gap_is_direct": true, "least_direct_gap_eV": 4.15, "density_g_per_cm3": 4.1, "volume_Å3_per_atom": 14.73, "magnetic_order": "antiferromagnetic", "kind_of_order_is_decided_in_this_method": true, "net_moment_μB_per_formula_unit": 0.0, "dimensions_of_bonding": 3, "is_polar": false, "nearest_neighbours_Å": {"Ni–F": 2.0, "Cd–F": 2.19, "K–F": 2.97}, "neighbours": {"K": "12 F at 2.97 Å [KF₁₂ cuboctahedron]", "Cd": "6 F at 2.19 Å [CdF₆ octahedron]", "Ni": "6 F at 2.00 Å [NiF₆ octahedron]", "F": "1 Ni at 2.00 Å, 1 Cd at 2.19 Å (Ni–F–Cd 180°) and 4 K at 2.97 Å"}, "shortest_distances_of_other_pairs_Å": {"K–Cd": 3.63, "K–Ni": 3.63}, "lowest_mixture_of_other_formulas": [{"formula": "KCdF3", "space_group": "Pnma", "share_of_atoms": 0.5, "formation_energy_eV_per_atom": -2.719, "structure_is_from": "the Materials Project"}, {"formula": "KNiF3", "space_group": "Pm-3m", "share_of_atoms": 0.5, "formation_energy_eV_per_atom": -2.675, "structure_is_from": "the Materials Project"}], "energy_above_that_mixture_meV_per_atom": 13}, "structure": {"cell": {"a": 8.383}, "sites": [["K", "8c", 0.25, 0.25, 0.25], ["Cd", "4a", 0, 0, 0], ["Ni", "4b", 0.5, 0.5, 0.5], ["F", "24e", 0.2618, 0, 0]], "relaxed_in": "r²SCAN+U (U = 2.4 eV on Ni)", "before_relaxation": {"source": "a guess, made by putting other elements into a known structure and scaling its cell", "space_group": "Fm-3m", "cell": {"a": 8.596}, "sites": [["K", "8c", 0.25, 0.25, 0.25], ["Cd", "4a", 0, 0, 0], ["Ni", "4b", 0.5, 0.5, 0.5], ["F", "24e", 0.2672, 0, 0]]}}, "notes_on_the_results": {"notes": ["Through its 6 F, Cd shares corners with 6 Ni. Through its 6 F, Ni shares corners with 6 Cd. That count leaves out K.", "In rougher runs, whose k-points may differ, another magnetic order lies only 1.1 meV per Ni above the one that is given, and has a gap in r²SCAN+U that is about 0.3 eV wider.", "Occupations of the d shells' natural orbitals, out of 1 for each spin, with U = 2.4 eV on Ni: Ni, majority 1.00 × 5 and minority 1.00 × 3, 0.10 × 2."]}, "run_times": {"relaxation_and_ground_state": ["The learned potential PET-OMat, first guess at the structure, which DFT may not use (10 atoms): 6 s on 4 vCPUs (AMD EPYC).", "r²SCAN+U single point, 7 runs: from 5 s (10 atoms, 4×4×4 k-mesh, light settings) to 21 s (20 atoms, 32 k-points, spin-polarised, light settings) on 4 vCPUs (Intel Xeon), summing to 93 s.", "r²SCAN+U single point (20 atoms, 216 k-points, spin-polarised): 11 s on 16 vCPUs (Intel Xeon).", "r²SCAN+U relaxation (10 atoms, 4×4×4 k-mesh, spin-polarised, 5 steps): 30 s on 4 vCPUs (Intel Xeon).", "r²SCAN+U single point with band energies, 2 runs (20 atoms, 216 k-points, spin-polarised): 21 s (bands at 19 k-points) and 32 s (bands at 65 k-points) on 16 vCPUs (Intel Xeon).", "Together these used 26 vCPU-minutes."]}}